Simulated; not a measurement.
{"step": "SiF2CH3* → SiFCH3* + F*", "face": "C54-TiSi₂(111)", "about": "Part of a network of reactions for the thermal atomic layer deposition of TiSi2 on itself. The slab was cut from the crystal at rev-vdW-DF2's lattice (a = 4.805, b = 8.267, c = 8.541 Å), and is 6.9 Å thick, with its lowest 42% of atoms held and Si outermost. In rev-vdW-DF2 it had the lowest surface energy of 26 endings of 9 low-index faces that aren't polar, each in its smallest cell, at chemical potentials midway between those of the film's equilibria with its two neighbouring solids. In rev-vdW-DF2's tests of this slab with Cl, CO and an adatom, a finer k-mesh than the energies' moved an energy of adsorption by up to 0.01 eV (1.1%), a wider cell (where the site was the same) by 0.006 eV (0.5%), and more held layers by 0.04 eV (3.5%), where the percentages are of those energies' mean size. The film is taken to be this form of the crystal, though it may grow in another, or be amorphous.", "method": "Plane-wave PAW DFT in our DFT code. rev-vdW-DF2 made the structures and vibrations, from starts that learned potentials proposed, and r²SCAN+rVV10, optB88-vdW and RPBE are single points on those structures. optB88-vdW is close kin to rev-vdW-DF2, so their agreement shows little, and RPBE has no dispersion, so it binds large fragments too weakly. A star marks what is adsorbed. Each fragment is alone in its cell on a clean face, where a film that grows is crowded and rough. Energies are electronic, with no zero-point energy unless they say so. The slab is Ti24Si48, with its lowest 30 atoms held, in a cell of 1.36 nm² by 25 Å, with a dipole correction. Its k-mesh is 2×2 shifted for structures and 3×3 for energies, which are extrapolated from a Gaussian smearing of 0.2 eV. Each energy had a search for lower electronic states. rev-vdW-DF2's also tested for a magnet, and the other methods have spin only where it found one. Wavenumbers are with the slab held still, so by the reduced mass the stretch of a bond to one of its atoms is too low, by up to about half where that atom is much the lighter. Reactants and products are each at their lowest found, and apart, from runs that aren't among those timed here. Atoms count as bonded within 1.22 times the sum of their covalent radii plus 0.1 Å, and hollows of different stacking aren't told apart.", "search": "The learned potential PET-MAD began 18 scans and 40 guesses with the bonds half made, and refined the lowest, which it also tried at 24 other places. Another learned potential climbed from 32 copies of the lowest tops. DFT tried 4 of the lowest paths, and a lower one may exist. Moves between sites and conformers are taken to be faster than the step. One calculator jumped between all these structures, which is the likely cause of any warning on its trajectory's energy.", "known_errors": ["Against 15 barriers of small molecules on Ru, Rh, Ir and NiAl, derived from measurements (three are those of functionals that match molecular beams, one of them RPBE), the mean absolute error was 0.41 eV (46% of the mean size) in rev-vdW-DF2, 0.50 (55%) in r²SCAN+rVV10, 0.35 (39%) in optB88-vdW and 0.16 (18%) in RPBE. On average rev-vdW-DF2 put the 7 from the gas 0.56 eV (77%) too low, the 5 splittings on the surface 0.29 eV (31%) too low and the 3 recombinations 0.28 eV (22%) too high. In rev-vdW-DF2, 29 differences between them of over 0.2 eV (0.87 on average) were 58% off, and 86% had the right sign. So rev-vdW-DF2 missed our pass mark (0.2 eV and 25%, with differences under 50% off and 85% right in sign). RPBE met it. Trends between faces are barely tested. No measured case had a halogen, a precursor or a large ligand, or was on Mo or a silicide.", "A random 162 steps were searched again on PET-MAD alone, about three times as hard and from another seed. In rev-vdW-DF2 its top was over 0.1 eV lower (about 14% of a typical barrier) in 24, and that much higher in 11. Only 10 of the lower ones were converged saddles that lead to the products, and those were at most 0.5 eV lower.", "As a test of the program alone, VASP made r²SCAN+rVV10 single points on the same structures for 1099 steps of smaller fragments without spin. Its barriers differed from our DFT code's by a mean 0.004 eV (0.6% of their mean size), and by at most 0.03."], "outcome": "The top is a saddle that was converged on DFT's forces, with a negative curvature along its mode. DFT relaxations from its two sides gave the structures before and after it. Those could stop at 0.05 eV/Å, so either may be a shelf and no true minimum.", "top_above_the_reactants_eV": {"rev-vdW-DF2": 0.32, "r²SCAN+rVV10": 0.38, "optB88-vdW": 0.36, "RPBE": 0.29, "range": "0.09 eV, 27% of their mean size (0.06 eV without RPBE)"}, "reaction_energy_eV": {"rev-vdW-DF2": 0.26, "r²SCAN+rVV10": 0.31, "optB88-vdW": 0.3, "RPBE": 0.18, "range": "0.13 eV, 50% of their mean size (0.05 eV without RPBE)", "signs": "agree"}, "rates": {"about": "By transition-state theory, at kT/h over the highest in free energy of the top and the two sides, with no tunnelling, diffusion or count of equivalent paths. Where two fragments meet, a constant is per site, and is to be multiplied by both coverages. The adsorbate's atoms vibrate harmonically on a rigid slab, with imaginary modes and those under 50 cm⁻¹ raised to that, which understates the entropy of what is loosely bound.", "°C": [200, 300, 400], "forward": {"rev-vdW-DF2_zero_point_change_to_the_top_eV": -0.02, "rev-vdW-DF2_prefactor_over_the_top_at_300_°C_per_s": "1.9e+12", "log10_rate_constant_per_s": {"rev-vdW-DF2": [9.1, 9.7, 10.1], "r²SCAN+rVV10": [8.4, 9.1, 9.6], "optB88-vdW": [8.7, 9.4, 9.8], "RPBE": [9.4, 9.9, 10.3], "range": [1.0, 0.8, 0.7], "range_without_RPBE": [0.7, 0.6, 0.5]}}, "backward": {"rev-vdW-DF2_zero_point_change_to_the_top_eV": -0.01, "rev-vdW-DF2_prefactor_over_the_top_at_300_°C_per_s": "2.1e+12", "log10_rate_constant_per_s": {"rev-vdW-DF2": [11.8, 11.9, 11.9], "r²SCAN+rVV10": [11.6, 11.7, 11.8], "optB88-vdW": [11.8, 11.9, 12.0], "RPBE": [11.1, 11.4, 11.5], "range": [0.7, 0.5, 0.5], "range_without_RPBE": [0.2, 0.2, 0.2]}}}, "in_rev-vdW-DF2": {"apart": {"SiF2CH3*": "Si to 1 Si and 1 Ti", "SiFCH3*": "Si to 2 Si and 1 Ti", "F*": "F to 1 Si"}, "along_the_path": {"before": {"eV_against_the_top_on_the_structures_mesh": -0.26, "parting_Si5–F7_Å": 1.64, "bonded": "Si to 1 Si and 1 Ti"}, "top": {"eV_against_the_top_on_the_structures_mesh": 0.0, "parting_Si5–F7_Å": 2.23, "bonded": "Si to 1 Si and 1 Ti; F to 1 Si"}, "after": {"eV_against_the_top_on_the_structures_mesh": -0.04, "parting_Si5–F7_Å": 2.89, "bonded": "Si to 2 Si and 1 Ti; F to 1 Si"}}, "at_the_top": {"bonds_to_the_slab_Å": {"Si5–Ti(s)": [2.49], "Si5–Si(s)": [2.67], "F7–Si(s)": [1.74]}, "own_bonds_Å": {"C1–H2": 1.1, "C1–H3": 1.1, "C1–H4": 1.1, "C1–Si5": 1.87, "Si5–F6": 1.62, "Si5–F7": 2.23}, "bader_charge_e": -0.77, "bader_charges_e": {"C1": -0.73, "H2": 0.03, "H3": 0.03, "H4": 0.04, "Si5": 1.6, "F6": -0.86, "F7": -0.88}, "work_function_eV": {"clean": 4.68, "with_it": 4.74}, "d_band_centre_of_the_bonded_atoms_when_clean_eV": 1.13, "largest_move_of_a_slab_atom_Å": 0.23, "wavenumbers_cm-1": "92i 44 81 91 132 152 174 184 229 318 473 682 738 758 813 1227 1389 1393 2938 3014 3034", "structure_Å": "C1 0.00 0.00 2.74; H2 0.29 -1.03 2.49; H3 0.91 0.62 2.74; H4 -0.43 0.01 3.75; Si5 -1.23 0.66 1.50; F6 -2.21 1.61 2.39; F7 -2.57 -1.09 1.85; Ti(s) -1.36 0.82 -0.98; Si(s) -2.89 -0.93 0.15"}}, "run_times": ["a search for a fragment's poses with the learned potential PET-MAD (79 atoms): 465 s on 16 vCPUs (AMD EPYC).", "a search for a step's saddles with the learned potential PET-MAD (79 atoms): 731 s on 16 vCPUs (AMD EPYC).", "rev-vdW-DF2 search for a saddle and its ends in our DFT code, with the learned potential PET-MAD choosing the steps, 2 runs (79 atoms): 369 to 693 s each on 16 vCPUs (AMD EPYC).", "rev-vdW-DF2 relaxation of a slab in our DFT code (72 atoms): 25 s on 16 vCPUs (AMD EPYC).", "rev-vdW-DF2 single point on a slab in our DFT code, with a search for lower electronic states, 3 runs (72 to 79 atoms): 14 to 318 s each on 16 vCPUs (AMD EPYC).", "r²SCAN+rVV10 single point on a slab in our DFT code, with a search for lower electronic states, 2 runs (72 to 79 atoms): 85 to 126 s each on 16 vCPUs (AMD EPYC).", "optB88-vdW single point on a slab in our DFT code, with a search for lower electronic states, 2 runs (72 to 79 atoms): 27 to 48 s each on 16 vCPUs (AMD EPYC).", "RPBE single point on a slab in our DFT code, with a search for lower electronic states, 2 runs (72 to 79 atoms): 19 to 29 s each on 16 vCPUs (AMD EPYC).", "searches for saddles and their ends with a learned potential, and not DFT (79 atoms): 24 s on one shared H100.", "rev-vdW-DF2 force constants of an adsorbate by finite differences in our DFT code, 2 runs (79 atoms): 201 to 470 s each on 16 vCPUs (AMD EPYC)."]}